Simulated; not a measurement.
{"formula": "Li2MgIn", "space_group": "Fm-3m", "property": "relaxed structure and formation energy", "method": {"name": "r²SCAN", "program": "dft", "known_error": "On alloys and other crystals with few anions or none in our tests, it missed measured formation enthalpies by 0.05 eV per atom and volumes by 1.5% on average. Its competing phases and elements may have used one too. Put on one zero, their energies agreed within 0.13 meV per atom in nine of ten, but about one magnetic run in fifty ended in another state."}, "notes": ["A learned potential took the relaxation's first steps, and DFT finished it. No distortion of lower symmetry was looked for, except any that an order of spins or orbitals brings, so the crystal may be unstable against one.", "The hull is built from a list of measured and predicted phases of these elements, in the same method. Most of those were relaxed by a learned potential and then loosely by DFT, which in a few left the potential's cell as it was.", "The states at the Fermi level are averaged over about 0.1 eV.", "The formation energy is relative to bcc Li, hcp Mg and tetragonal In.", "A real form can lie above another if it is made at high pressure or temperature. DFT can also misrank two forms, as r²SCAN puts rutile above anatase, and hcp Co above bcc."], "values": {"formation_energy_eV_per_atom": -0.272, "energy_above_hull_meV_per_atom": 23, "cohesive_energy_eV_per_atom": 2.09, "band_gap_eV": 0.0, "states_at_fermi_level_per_eV_per_atom": 0.29, "unenhanced_sommerfeld_coefficient_mJ_per_K2_per_mol_of_atoms": 0.68, "density_g_per_cm3": 3.42, "volume_Å3_per_atom": 18.59, "magnetic_order": "none", "dimensions_of_bonding": 3, "is_polar": false, "nearest_neighbours_Å": {"Li–In": 2.89, "Li–Mg": 2.89}, "neighbours": {"Li": "4 Mg at 2.89 Å, 4 In at 2.89 Å and 6 Li at 3.34 Å", "Mg": "8 Li at 2.89 Å and 6 In at 3.34 Å", "In": "8 Li at 2.89 Å and 6 Mg at 3.34 Å"}, "lowest_mixture_of_other_formulas": [{"formula": "Li3Mg3In2", "space_group": "R3m", "share_of_atoms": 0.571, "formation_energy_eV_per_atom": -0.265, "structure_is_by_analogy": true}, {"formula": "Li5In2", "space_group": "R-3m", "share_of_atoms": 0.375, "formation_energy_eV_per_atom": -0.321, "structure_is_by_analogy": true}, {"formula": "LiMg2", "space_group": "I4/mmm", "share_of_atoms": 0.054, "formation_energy_eV_per_atom": -0.056, "structure_is_from": "the Materials Project"}], "energy_above_that_mixture_meV_per_atom": 3}, "structure": {"cell": {"a": 6.675}, "sites": [["Li", "8c", 0.25, 0.25, 0.25], ["Mg", "4a", 0, 0, 0], ["In", "4b", 0.5, 0.5, 0.5]], "relaxed_in": "r²SCAN", "before_relaxation": {"source": "a calculated one from the Materials Project", "space_group": "Fm-3m", "cell": {"a": 6.638}, "sites": [["Li", "8c", 0.25, 0.25, 0.25], ["Mg", "4a", 0, 0, 0], ["In", "4b", 0.5, 0.5, 0.5]]}}, "notes_on_the_results": {"notes": ["The crystal lies 23 meV per atom above another structure of this formula, one built by analogy with a form of Li₂MgSi, in space group P-43m. That structure has a formation energy of −0.295 eV per atom and 19.3 Å³ per atom, and is listed with 16 atoms in its primitive cell. On its own mesh of k-points, that structure's gap is zero in r²SCAN.", "The relaxed crystal is itself among the listed phases, one from the Materials Project, and the Materials Project or the COD lists a sample in its space group.", "No moments survive from a start with parallel spins."]}, "run_times": {"relaxation_and_ground_state": ["r²SCAN single point, 3 runs (4 atoms): from 5 s (432 k-points, light settings) to 8 s (432 k-points, spin-polarised, light settings) on 4 vCPUs (AMD EPYC), summing to 20 s.", "r²SCAN relaxation, 2 runs (4 atoms, 4 steps): 7 s (8×8×8 k-mesh) and 11 s (14×14×14 k-mesh) on 4 vCPUs (AMD EPYC).", "r²SCAN single point with band energies (4 atoms, 9×9×9 k-mesh, bands at 108 k-points): 7 s on 4 vCPUs (AMD EPYC).", "Together these used 3.0 vCPU-minutes."]}}